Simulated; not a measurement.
{"formula": "BaSr2UO6", "space_group": "Pc", "property": "electric field gradients and quadrupole couplings", "method": {"name": "r²SCAN", "program": "dft", "known_error": "In our tests on 74 crystals, 83 quadrupole couplings of various elements lay typically 10% from the measured ones, and within 25% four times in five, though small ones can be far off."}, "notes": ["The gradients are for atoms at rest. Vzz is the tensor's principal value of largest size. A coupling is the size of eQVzz/h, for the isotope's tabulated quadrupole moment Q (Stone, IAEA, INDC(NDS)-0833, 2021). A site's number counts its element's sites in the structure's order. The gradients are calculated with harder PAW data than usual, which can change the gradients at elements other than U by about a tenth.", "Spin–orbit coupling is left out, which can move the gradients at and beside U. In our tests it moved some heavy elements' by next to nothing, and Bi's in Bi₂Se₃ by over half.", "The remaining notes are on the crystal's structure and ground state.", "Where empty 5f levels set the gap, that in r²SCAN can be far narrower than a hybrid functional's, and we haven't tested it against measurement.", "With spin–orbit coupling a gap in r²SCAN is usually too narrow, so it needn't be nearer the real one than the gap without."], "caution": "Some of these results are doubtful; see the notes after them.", "values": {"sites": {"Ba": {"Vzz_1e21_V_per_m2": -9.37, "asymmetry": 0.32, "isotope": "137Ba", "quadrupole_coupling_size_MHz": 53.5, "highest_NQR_line_MHz": 27.2}, "Sr1": {"Vzz_1e21_V_per_m2": 2.51, "asymmetry": 0.74, "isotope": "87Sr", "quadrupole_coupling_size_MHz": 18.5, "highest_NQR_line_MHz": 2.95}, "Sr2": {"Vzz_1e21_V_per_m2": -5.16, "asymmetry": 0.86, "isotope": "87Sr", "quadrupole_coupling_size_MHz": 38.0, "highest_NQR_line_MHz": 5.94}, "U": {"Vzz_1e21_V_per_m2": 11.3, "asymmetry": 0.55, "Vzz_axis": "at 43° to its shortest bond (to O)"}, "O1": {"Vzz_1e21_V_per_m2": 0.8, "asymmetry": 1.0, "isotope": "17O", "quadrupole_coupling_size_MHz": 0.497, "highest_NQR_line_MHz": 0.131}, "O2": {"Vzz_1e21_V_per_m2": -0.79, "asymmetry": 0.95, "isotope": "17O", "quadrupole_coupling_size_MHz": 0.487, "highest_NQR_line_MHz": 0.13}, "O3": {"Vzz_1e21_V_per_m2": -1.22, "asymmetry": 0.37, "isotope": "17O", "quadrupole_coupling_size_MHz": 0.755, "highest_NQR_line_MHz": 0.221}, "O4": {"Vzz_1e21_V_per_m2": -1.13, "asymmetry": 0.56, "isotope": "17O", "quadrupole_coupling_size_MHz": 0.701, "highest_NQR_line_MHz": 0.2}, "O5": {"Vzz_1e21_V_per_m2": -1.11, "asymmetry": 0.24, "isotope": "17O", "quadrupole_coupling_size_MHz": 0.688, "highest_NQR_line_MHz": 0.204}, "O6": {"Vzz_1e21_V_per_m2": -0.96, "asymmetry": 0.68, "isotope": "17O", "quadrupole_coupling_size_MHz": 0.596, "highest_NQR_line_MHz": 0.166}}}, "structure": {"cell": {"a": 6.131, "b": 6.283, "c": 10.663, "beta": 125.02}, "sites": [["Ba", "2a", 0, 0.2141, 0], ["Sr", "2a", 0.2582, 0.2448, 0.7487], ["Sr", "2a", 0.5201, 0.3011, 0.4943], ["U", "2a", 0.7607, 0.2496, 0.2513], ["O", "2a", 0.1015, 0.2111, 0.4758], ["O", "2a", 0.4413, 0.3026, 0.0243], ["O", "2a", 0.5355, 0.0716, 0.303], ["O", "2a", 0.631, 0.4885, 0.8147], ["O", "2a", 0.8656, 0.027, 0.6851], ["O", "2a", 0.983, 0.4418, 0.2062]], "relaxed_in": "r²SCAN", "starting_structure": "a calculated one from the Materials Project"}, "ground_state": {"method": "r²SCAN", "program": "dft", "energy_above_hull_meV_per_atom": 11, "magnetic_order": "none"}, "notes_on_the_results": {"notes": ["Where the asymmetry is near 1, Vzz's sign and axis say little."]}, "run_times": {"this_property": ["r²SCAN single point with electric field gradients (20 atoms, 120 k-points, 800 eV cutoff): 19 s on 16 vCPUs (AMD EPYC)."]}}